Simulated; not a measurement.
{"formula": "NaP4N7", "space_group": "C2/c", "property": "elastic stiffness", "method": {"name": "r²SCAN, from the stresses under strains of about 1% with the atoms relaxed, at 0 K", "program": "dft", "known_error": "In our tests of r²SCAN on semiconductors and insulators without moments, the bulk modulus was typically 6% from the measured one (167 crystals), and the shear modulus 4%, mostly too high (57)."}, "notes": ["The constants are the independent ones, in Voigt's notation, with x along a and y in the plane of a and b.", "The first three moduli are a polycrystal's, as Hill's means of Reuss's and Voigt's bounds, and they give the sound speeds and the Debye temperature. The hydrostatic bulk modulus is a single crystal's, in the limit of zero pressure. The minimum conductivity is Cahill's estimate of what vibrations alone would carry in the same solid fully disordered, at high temperature, and isn't the crystal's.", "An elastically stable crystal can still have unstable vibrations.", "The remaining notes are on the crystal's structure and ground state.", "The gap in r²SCAN is typically 20 to 30% too narrow, by our tests."], "values": {"bulk_modulus_GPa": 116, "shear_modulus_GPa": 83.8, "young_modulus_GPa": 203, "poisson_ratio": 0.21, "elastically_stable": true, "elastic_constants_GPa": {"C11": 212, "C12": 31.3, "C13": 59.1, "C22": 259, "C23": 58.6, "C33": 298, "C44": 102, "C55": 53.4, "C66": 77.7, "C15": 4.2, "C25": -21.5, "C35": -17.4, "C46": -11.2}, "density_g_per_cm3": 3.08, "hydrostatic_bulk_modulus_GPa": 113, "bulk_modulus_bounds_GPa": [113, 119], "shear_modulus_bounds_GPa": [79.6, 88.0], "universal_anisotropy_index": 0.58, "bulk_over_shear_modulus": 1.38, "young_moduli_along_x_y_z_GPa": [197, 239, 268], "linear_compressibilities_along_x_y_z_per_TPa": [3.64, 3.07, 2.12], "longitudinal_sound_speed_km_per_s": 8.59, "transverse_sound_speed_km_per_s": 5.22, "mean_sound_speed_km_per_s": 5.76, "debye_temperature_K": 772, "minimum_lattice_thermal_conductivity_W_per_m_K": 2.1}, "structure": {"cell": {"a": 12.333, "b": 8.525, "c": 5.146, "beta": 102.67}, "sites": [["Na", "4e", 0, 0.2069, 0.25], ["P", "8f", 0.1225, 0.4188, 0.7864], ["P", "8f", 0.1724, 0.0771, 0.8015], ["N", "4e", 0, 0.521, 0.25], ["N", "8f", 0.1303, 0.0488, 0.07], ["N", "8f", 0.1425, 0.2491, 0.6881], ["N", "8f", 0.1845, 0.4515, 0.1081]], "relaxed_in": "r²SCAN", "starting_structure": "a calculated one from the Materials Project"}, "ground_state": {"method": "r²SCAN", "program": "dft", "energy_above_hull_meV_per_atom": 0, "magnetic_order": "none"}, "run_times": {"this_property": ["r²SCAN relaxation in a fixed cell for the elastic constants, 9 runs (24 atoms, 75 k-points): from 10 s (2 steps) to 35 s (6 steps) on 16 vCPUs (AMD EPYC), summing to 3.2 min."]}}